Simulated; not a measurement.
{"material": "4 layers of MoS₂, stacked as AbA CaC BcB CbC", "series": ["4 layers of MoS₂: the stacking changes"], "method": "Plane-wave PAW DFT in VASP, with static nuclei and a dipole correction, for a free-standing stack. It's relaxed in r²SCAN+rVV10 at 380 eV and 12×12 k-points, and again in each of rev-vdW-DF2, optB86b-vdW and LDA, on that method's own lattice. The lattice is the lone layer's. HSE06-D3(BJ) gives single points on the r²SCAN+rVV10 structures, at 350 eV and 6×6 k-points. Levels are generalised Kohn–Sham ones, on the mesh and the lines of symmetry, or for HSE06 on its mesh and at the main method's edges and valleys. Spin–orbit coupling is left out unless it's named, and starts with spin were tried in r²SCAN+rVV10. Each layer's type of structure is assumed, and it may never have been made in that form. The stacking is chosen, and keeps its threefold symmetry. It needn't be the lowest. The FFT grids are set by hand, so that compared runs share them, and VASP warns wherever one is under its accurate size.", "definitions": "A stacking's letters are its planes' sites from the bottom, with capitals for the anions and a space between layers. Two layers are parallel if the sites run the same way from the first plane of each to its second. The binding energy is against the layers alone on the same lattice, per area of one interface, and a spacing is between the facing planes of atoms. The potential's step is the electrostatic potential in the vacuum above less that below, and so is positive where the dipole points up. An electron's vacuum level is that much higher below than above. The polarisation is the dipole per area, which is ε₀ times the step. The moved electrons are those that cross the middle of a gap as the layers are put together.", "known_errors": ["Against measurements, r²SCAN+rVV10's mean absolute error, as a share of their mean, is 16% for the steps of BN's and four dichalcogenides' parallel stacks of 2 to 6 layers (chiefly Wang et al., arXiv:2108.07659, and Cao et al., arXiv:2407.20303; 14 values, mostly too low; 18% in changes between like cases, with 13 of 16 the right way; mark met); 0.3% for hexagonal layers' lattice constants, against their bulk crystals' (11 values, mostly too high; 2.2% in changes between like cases, with 53 of 53 the right way; mark met); 1.6% for the distances between layers' middles, against their bulk crystals' (13 values, mostly too high; 3.4% in changes between like cases, with 67 of 67 the right way; mark met). The marks are our own, and were set beforehand.", "r²SCAN+rVV10's steps are 10% off measured ones in bilayers and 20% in thicker stacks, for BN and dichalcogenides. It puts MoS₂'s above those of WS₂, MoSe₂ and WSe₂, where the one study of all four puts it lowest.", "The LDA has no long-range dispersion. Its binding energies in an early sample of bilayers differ from r²SCAN+rVV10's by 34% (144 cases, mostly below, and 50% at worst).", "Band edges and gaps weren't checked against measurements. These methods' gaps, HSE06's included, are usually under a free layer's quasiparticle gap."], "layers": [{"layer": "MoS₂", "structure": "trigonal prismatic (H)", "r²SCAN+rVV10": {"own_lattice_constant_A": 3.171, "strain_percent": 0.0, "size_of_its_own_step_V": 0.0}}], "each_layer_against_the_one_below": ["parallel", "parallel", "antiparallel"], "lattice_constant_A": {"r²SCAN+rVV10": 3.171, "rev-vdW-DF2": 3.163, "optB86b-vdW": 3.161, "LDA": 3.12}, "binding_energy_meV_per_A2": {"r²SCAN+rVV10": 22.12, "LDA": 12.73}, "spacings_from_the_bottom_A": {"r²SCAN+rVV10": [3.099, 3.092, 3.12], "rev-vdW-DF2": [3.018, 3.017, 3.041], "optB86b-vdW": [3.037, 3.036, 3.059], "LDA": [2.892, 2.896, 2.927]}, "potential's_step_mV": {"r²SCAN+rVV10": 111.9, "rev-vdW-DF2": 126.2, "optB86b-vdW": 118.5, "LDA": 166.7, "HSE06-D3(BJ)": 102.4}, "methods_agree_on_its_sign": "yes", "polarisation_pC_per_m": {"r²SCAN+rVV10": 0.991, "rev-vdW-DF2": 1.117, "optB86b-vdW": 1.049, "LDA": 1.476, "HSE06-D3(BJ)": 0.907}, "rise_of_the_mean_potential_at_the_atoms_from_each_layer_to_the_next_mV": {"r²SCAN+rVV10": [62.7, 55.2, -7.5], "rev-vdW-DF2": [71.3, 61.7, -9.0], "rev-vdW-DF2 with spin–orbit coupling": [71.3, 61.6, -9.0], "optB86b-vdW": [66.5, 58.0, -7.9], "LDA": [96.2, 80.8, -13.7], "HSE06": [57.2, 50.6, -6.7]}, "electrons_moved_up_across_each_gap_1e12_per_cm2": {"r²SCAN+rVV10": [-1.79, -1.76, 0.1]}, "gap_eV": {"r²SCAN+rVV10": 1.112, "rev-vdW-DF2": 0.961, "rev-vdW-DF2 with spin–orbit coupling": 0.943, "optB86b-vdW": 0.996, "LDA": 0.818, "HSE06": 1.525}, "valence_and_conduction_edges_against_the_vacuum_above_eV": {"r²SCAN+rVV10": [-5.499, -4.387], "rev-vdW-DF2": [-5.501, -4.54], "rev-vdW-DF2 with spin–orbit coupling": [-5.498, -4.555], "optB86b-vdW": [-5.478, -4.482], "LDA": [-5.373, -4.555], "HSE06": [-5.739, -4.214]}, "their_places": {"r²SCAN+rVV10": ["Γ, with 19%, 49%, 28% and 5% on the layers from the bottom", "K, with 0%, 0%, 100% and 0% on the layers from the bottom"], "rev-vdW-DF2 with spin–orbit coupling": ["Γ, with 20%, 50%, 26% and 4% on the layers from the bottom", "0.53 of the way from Γ to K, with 5%, 24%, 49% and 22% on the layers from the bottom"], "HSE06": ["Γ, with 18%, 48%, 29% and 5% on the layers from the bottom", "K, with 0%, 0%, 100% and 0% on the layers from the bottom"]}, "r²SCAN+rVV10_structure": {"cell_A": [[2.7463, -1.5856, 0.0], [2.7463, 1.5856, 0.0], [0.0, 0.0, 37.0]], "fractional_positions": {"S": "0.0000 0.0000 0.2058; 0.0000 0.0000 0.2901; 0.6667 0.6667 0.3738; 0.6667 0.6667 0.4581; 0.3333 0.3333 0.5416; 0.3333 0.3333 0.6259; 0.6667 0.6667 0.7102; 0.6667 0.6667 0.7945", "Mo": "0.3333 0.3333 0.2480; 0.0000 0.0000 0.4160; 0.6667 0.6667 0.5838; 0.3333 0.3333 0.7523"}}, "run_times": ["r²SCAN+rVV10 relaxation in VASP, 3 runs (3 atoms): 91 to 117 s each on 8 vCPUs (AMD EPYC).", "r²SCAN+rVV10 relaxation in VASP (12 atoms): 400 s on 16 vCPUs (AMD EPYC).", "r²SCAN+rVV10 single point and bands in VASP (12 atoms): 358 s on 32 vCPUs (AMD EPYC).", "rev-vdW-DF2 relaxation in VASP, 3 runs (3 to 12 atoms): 54 to 463 s each on 8 vCPUs (AMD EPYC).", "rev-vdW-DF2 single point and bands in VASP (12 atoms): 235 s on 16 vCPUs (AMD EPYC).", "rev-vdW-DF2 single point and bands with spin–orbit coupling in VASP (12 atoms): 814 s on 32 vCPUs (AMD EPYC).", "optB86b-vdW relaxation in VASP, 3 runs (3 to 12 atoms): 58 to 461 s each on 8 vCPUs (AMD EPYC).", "optB86b-vdW single point and bands in VASP (12 atoms): 236 s on 16 vCPUs (AMD EPYC).", "LDA relaxation in VASP, 3 runs (3 to 12 atoms): 29 to 724 s each on 8 vCPUs (AMD EPYC).", "LDA single point and bands in VASP (12 atoms): 99 s on 16 vCPUs (Intel Xeon).", "r²SCAN+rVV10 single points with spin in VASP (12 atoms): 749 s on 16 vCPUs (AMD EPYC).", "r²SCAN+rVV10 single points of the layers, together and alone, in VASP (12 atoms): 439 s on 16 vCPUs (AMD EPYC).", "HSE06-D3(BJ) single point in VASP (12 atoms): 2,328 s on 32 vCPUs (AMD EPYC)."]}